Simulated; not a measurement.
{"formula": "La8PtSn2", "space_group": "C2/m", "property": "orbital make-up of the electronic states", "method": {"name": "r²SCAN, with Löwdin's projections of the states", "program": "our DFT code", "known_error": "In our tests on 61 crystals, our DFT code and VASP agreed within 0.05 eV on a centre and 1 point on a share nine times in ten, but another choice of orbitals often changes a share by 10 to 60% of itself, and typically moves a centre by 0.1 eV, or by 0.3 for an early metal's d and 0.7 for a metal's p."}, "notes": ["Our DFT code projects the states on free atoms' orbitals, made orthogonal by Löwdin's method, and our own script averages over energy, so counts and shares are approximate.", "A shell's centre is the mean energy of the middle 80% of its filled states, over all its element's atoms, and its marks are the means around their 10% and 90% points. Its count includes its share of the bonds, so a formally empty shell has one too.", "Energies are from the Fermi level, and states are counted down to −12 eV, or −17 for La 5d, Sn 5s and Sn 5p. A shell may have gaps between its marks, so its centre is a mean and needn't be a level. Weight in a distant band can pull a mark far out, and the centre too.", "Densities of states are of both spins, and are converged to about 5%, except beside narrow peaks and in dips. Those at the Fermi level are averaged over about 0.1 eV, so beside a steep edge they take in its tail.", "The rest of the states lies in shells that aren't named, such as most elements' outer s, or in no orbital, as between the atoms. Most metals' empty p shells aren't projected on, so their neighbours' counts and shares take in part of that weight.", "The d shell of La is wide enough to take in part of the neighbours' states, so its weight in the filled states and at the Fermi level can be too high.", "The f shell of La is empty in the free atom, so its count is mixed in from other states, and its weight in the filled states and at the Fermi level depends much on the projection.", "These states are calculated without spin–orbit coupling, which would split Pt 5d and Sn 5p."], "structure": {"cell": {"a": 20.34, "b": 5.238, "c": 7.08, "beta": 107.27}, "sites": [["La", "4i", 0.089, 0, 0.4528], ["La", "4i", 0.1495, 0, 0.9904], ["La", "4i", 0.2809, 0, 0.6904], ["La", "4i", 0.4857, 0, 0.2084], ["Pt", "2a", 0, 0, 0], ["Sn", "4i", 0.3236, 0, 0.2658]], "relaxed_in": "r²SCAN", "starting_structure": "a calculated one from the Alexandria database"}, "values": {"filled_shells": {"La 5d": {"electrons_per_atom": 2.2, "centre_eV": -1.39, "lower_mark_eV": -4.1, "upper_mark_eV": -0.2}, "La 4f": {"electrons_per_atom": 0.1, "centre_eV": -1.22, "lower_mark_eV": -3.7, "upper_mark_eV": -0.1}, "Pt 5d": {"electrons_per_atom": 8.8, "centre_eV": -3.68, "lower_mark_eV": -3.9, "upper_mark_eV": -3.1}, "Sn 5s": {"electrons_per_atom": 1.3, "centre_eV": -7.19, "lower_mark_eV": -7.4, "upper_mark_eV": -6.8}, "Sn 5p": {"electrons_per_atom": 2.8, "centre_eV": -1.96, "lower_mark_eV": -2.6, "upper_mark_eV": -0.9}}, "states_at_the_fermi_level_per_eV_per_atom": 0.92, "mean_states_per_eV_per_atom_in_ranges_from_the_fermi_level": {"−1.5 to 0 eV": 0.88, "−0.3 to 0 eV": 0.92, "0 to 0.3 eV": 1.08, "0 to 1.5 eV": 1.58}, "shares_at_the_fermi_level_percent": {"La 5d": 75, "La 4f": 8, "Sn 5p": 4, "Pt 5d": 2, "the rest": 11}, "states_at_the_fermi_level_per_eV_per_atom_of_its_element": {"La 5d": 0.95, "La 4f": 0.099, "Pt 5d": 0.23, "Sn 5s": 0.02, "Sn 5p": 0.18}}, "ground_state": {"method": "r²SCAN", "program": "our DFT code", "energy_above_hull_meV_per_atom": 54, "magnetic_order": "none"}, "notes_on_the_results": {"notes": ["Within 1.5 eV of the Fermi level the density of states, per eV and atom and averaged over about 0.1 eV, is highest (2.96) at the upper end of that range. Within 1.5 eV of the Fermi level it is lowest (0.32) at −1.35 eV."]}, "run_times": {"this_property": ["Our DFT code, r²SCAN single point with density of states (11 atoms, 294 k-points, 1,690-point k-mesh for the density of states): 2.9 min on 16 vCPUs (Intel Xeon)."]}}